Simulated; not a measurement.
{"formula": "MoCrIr6", "space_group": "P4/mmm", "property": "orbital make-up of the electronic states", "method": {"name": "r²SCAN, with Löwdin's projections of the states", "program": "our DFT code", "known_error": "In our tests on 61 crystals, our DFT code and VASP agreed within 0.05 eV on a centre and 1 point on a share nine times in ten, but another choice of orbitals often changes a share by 10 to 60% of itself, and typically moves a centre by 0.1 eV, or by 0.3 for an early metal's d and 0.7 for a metal's p."}, "notes": ["Our DFT code projects the states on free atoms' orbitals, made orthogonal by Löwdin's method, and our own script averages over energy, so counts and shares are approximate.", "A shell's centre is the mean energy of the middle 80% of its filled states, over all its element's atoms, and its marks are the means around their 10% and 90% points. Its count includes its share of the bonds, so a formally empty shell has one too.", "Energies are from the Fermi level, and states are counted down to −12 eV, or −17 for Mo 4d and Cr 3d. A shell may have gaps between its marks, so its centre is a mean and needn't be a level. Weight in a distant band can pull a mark far out, and the centre too.", "Densities of states are of both spins, and are converged to about 5%, except beside narrow peaks and in dips. Those at the Fermi level are averaged over about 0.1 eV, so beside a steep edge they take in its tail.", "The rest of the states lies in shells that aren't named, such as most elements' outer s, or in no orbital, as between the atoms. Most metals' empty p shells aren't projected on, so their neighbours' counts and shares take in part of that weight.", "These states are calculated without spin–orbit coupling, which would split Ir 5d.", "The remaining notes are on the crystal's structure and ground state.", "r²SCAN puts the magnetic metals Cr, Fe and Co too low in energy beside many of their compounds, so one that has been made can seem unstable, most of all where that element is among its competing phases.", "r²SCAN can give a metal moments that are too large, or that the real one lacks, and can choose the wrong order."], "values": {"filled_shells": {"Mo 4d": {"electrons_per_atom": 5.1, "centre_eV": -3.69, "lower_mark_eV": -6.7, "upper_mark_eV": -0.9}, "Cr 3d": {"electrons_per_atom": 4.9, "centre_eV": -2.41, "lower_mark_eV": -5.6, "upper_mark_eV": -0.5}, "Ir 5d": {"electrons_per_atom": 7.8, "centre_eV": -3.74, "lower_mark_eV": -6.4, "upper_mark_eV": -1.1}}, "states_at_the_fermi_level_per_eV_per_atom": 0.59, "mean_states_per_eV_per_atom_in_ranges_from_the_fermi_level": {"−1.5 to 0 eV": 0.91, "−0.3 to 0 eV": 0.63, "0 to 0.3 eV": 0.59, "0 to 1.5 eV": 0.8}, "shares_at_the_fermi_level_percent": {"Ir 5d": 63, "Cr 3d": 20, "Mo 4d": 10, "the rest": 7}, "states_at_the_fermi_level_per_eV_per_atom_of_its_element": {"Mo 4d": 0.45, "Cr 3d": 0.95, "Ir 5d": 0.49}}, "structure": {"cell": {"a": 5.429, "c": 3.841}, "sites": [["Mo", "1a", 0, 0, 0], ["Cr", "1c", 0.5, 0.5, 0], ["Ir", "2f", 0, 0.5, 0], ["Ir", "4k", 0.2498, 0.2498, 0.5]], "relaxed_in": "r²SCAN", "starting_structure": "a calculated one from the Alexandria database"}, "ground_state": {"method": "r²SCAN", "program": "our DFT code", "energy_above_hull_meV_per_atom": 9, "magnetic_order": "ferromagnetic"}, "notes_on_the_results": {"notes": ["Within 1.5 eV of the Fermi level the density of states, per eV and atom and averaged over about 0.1 eV, is highest (1.29) at the lower end of that range. Within 1.5 eV of the Fermi level it is lowest (0.56) at +0.10 eV."]}, "run_times": {"this_property": ["Our DFT code, r²SCAN single point with density of states (8 atoms, 441 k-points, 2,448-point k-mesh for the density of states, spin-polarised): 30 s on 16 vCPUs (Intel Xeon)."]}}